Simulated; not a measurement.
{"formula": "PtSi", "space_group": "P6_3/mmc", "property": "Bader charges", "method": {"name": "r²SCAN, with Bader's analysis of the density", "program": "our DFT code", "known_error": "In our tests on over 100 crystals, our DFT code's and VASP's mean charges of an element differed by 0.01 e in the median, and by about 0.3 e at most, in perchlorates, where our DFT code's match a calculation with all the electrons."}, "notes": ["A Bader charge is not an oxidation state: in a salt it's usually smaller, and in an alloy it also counts how the atoms share the space.", "Our own script averages the atoms' charges, and gives any maximum of the density on a bond between two like atoms of a non-metal or metalloid to those atoms.", "Electrons between the atoms, as in an electride, count as an atom's unless the density has a maximum there.", "The values leave out spin–orbit coupling."], "values": {"mean_charges_e": {"Pt": -1.04, "Si": 1.04}, "mean_basin_volumes_Å3": {"Pt": 20.2, "Si": 11.4}}, "structure": {"cell": {"a": 3.716, "c": 5.292}, "sites": [["Pt", "2a", 0, 0, 0], ["Si", "2c", "1/3", "2/3", 0.25]], "relaxed_in": "r²SCAN", "starting_structure": "a calculated one from the Alexandria database"}, "ground_state": {"method": "r²SCAN", "program": "our DFT code", "energy_above_hull_meV_per_atom": 97, "magnetic_order": "none"}, "notes_on_the_results": {"notes": ["The remaining notes are on the crystal's structure and ground state.", "The crystal lies 97 meV per atom above another structure of this formula, a measured one (COD 2106969) in space group Pnma."]}, "run_times": {"this_property": ["Our DFT code, r²SCAN single point with Bader charges (4 atoms, 4,212 k-points): 12 s on 4 vCPUs (AMD EPYC)."]}}